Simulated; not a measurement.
{"formula": "Zr2TiPd4Sb4", "space_group": "I-42m", "property": "Mössbauer parameters", "of": {"nucleus": "121Sb"}, "method": {"name": "r²SCAN", "program": "dft", "known_error": "In our tests its isomer shifts missed 16 measured ones by 0.5 mm/s on average, and its quadrupole couplings missed 83 measured ones of various elements, three of them Sb's, by 10% in the median."}, "notes": ["The parameters are for atoms at rest. Velocities are for the γ ray of 37.13 keV. The coupling is eQVzz, for the ground level's tabulated quadrupole moment Q of −543 mb (Stone, IAEA, INDC(NDS)-0833, 2021). A site's number counts its element's sites in the structure's order.", "The isomer shift is against InSb, from the density at the nucleus by a straight line that is fitted to the measured shifts of 16 sites. In our tests that line put InSb itself at +0.47 mm/s, and not at zero. How well it ranks similar crystals hasn't been tested.", "Spin–orbit coupling is left out, which can move the gradients at and beside Sb. In our tests it moved some heavy elements' by next to nothing, and Bi's in Bi₂Se₃ by over half.", "Where the asymmetry is near 1, the signs and Vzz's axis say little."], "caution": "Some of these results are doubtful; see the notes after them.", "values": {"sites": {"Sb1": {"isomer_shift_mm_per_s": 1.68, "quadrupole_coupling_mm_per_s": 3.01, "Vzz_1e21_V_per_m2": -6.86, "asymmetry": 0.31, "Vzz_axis": "along c"}, "Sb2": {"isomer_shift_mm_per_s": 1.63, "quadrupole_coupling_mm_per_s": 3.57, "Vzz_1e21_V_per_m2": 8.14, "asymmetry": 0.99}}, "mean_isomer_shift_mm_per_s": 1.65}, "structure": {"cell": {"a": 6.287, "c": 12.426}, "sites": [["Zr", "4d", 0, 0.5, 0.25], ["Ti", "2a", 0, 0, 0], ["Pd", "8i", 0.2336, 0.2336, 0.1255], ["Sb", "4c", 0, 0.5, 0], ["Sb", "4e", 0, 0, 0.2634]], "relaxed_in": "r²SCAN", "starting_structure": "a calculated one from the Open Quantum Materials Database"}, "ground_state": {"method": "r²SCAN", "program": "dft", "energy_above_hull_meV_per_atom": 6, "magnetic_order": "none"}, "notes_on_the_results": {"notes": ["At Sb2 the asymmetry is so near 1 that the quadrupole coupling and Vzz have no sign.", "By Löwdin's projections, Sb1's valence shell holds 1.59 s and 3.78 p electrons, of which the p orbital along the axis of Vzz holds 1.28 electrons, and the two across it 1.25 each on average; Sb2's valence shell holds 1.57 s and 3.71 p electrons, of which the p orbital along the axis of Vzz holds 1.20 electrons, and the two across it 1.26 each on average. These counts move charge from anions to cations, so they compare only between sites with like neighbours, and to about 0.03 electron. In our tests an imbalance of under 0.2 electron followed the gradient poorly. In a few test crystals an s electron was worth about −19 mm/s of shift, and a p electron +1.", "The remaining notes are on the crystal's structure and ground state.", "Without spin–orbit coupling, a narrow gap in r²SCAN of a compound of Sb, Te, Hg or Tl can be too wide as well as too narrow."]}, "run_times": {"this_property": ["r²SCAN single point with electric field gradients (11 atoms, 147 k-points): 18 s on 4 vCPUs (AMD EPYC).", "r²SCAN single point (11 atoms, 147 k-points): 29 s on 4 vCPUs (AMD EPYC).", "Together these used 3.1 vCPU-minutes."]}}